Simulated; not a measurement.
{"formula": "LiSrP", "space_group": "P6_3/mmc", "property": "band gap under pressure", "method": {"name": "r²SCAN, from cells of slightly less and more volume with the shape and atoms relaxed, at 0 K", "program": "dft", "known_error": "In our tests of r²SCAN on nine mostly stiff crystals without moments, the gap's dE/d ln V was on average 1.0 eV from the measured one and its dE/dP 7 meV per GPa, though a soft crystal's error per GPa can be many times that."}, "notes": ["The remaining notes are on the crystal's structure and ground state.", "The gap in r²SCAN is typically 20 to 30% too narrow, by our tests."], "caution": "Some of these results are doubtful; see the notes after them.", "values": {"gap_slope_with_pressure_meV_per_GPa": -17.4, "gap_slope_with_log_volume_eV": 0.82, "least_direct_gap_slope_with_log_volume_eV": -0.67, "hydrostatic_bulk_modulus_GPa": 47.2}, "structure": {"cell": {"a": 4.373, "c": 8.047}, "sites": [["Li", "2c", "1/3", "2/3", 0.25], ["Sr", "2a", 0, 0, 0], ["P", "2d", "1/3", "2/3", 0.75]], "relaxed_in": "r²SCAN", "starting_structure": "a calculated one from the Materials Project"}, "ground_state": {"method": "r²SCAN", "program": "dft", "energy_above_hull_meV_per_atom": 0, "band_gap_eV": 1.74, "magnetic_order": "none"}, "notes_on_the_results": {"notes": ["With 2% less and more volume (steps of 0.02 in ln V), and the shape and atoms relaxed, the pressure changes by +0.98 and −0.91 GPa, which is a bulk modulus of 47.2 GPa. Each 1% of volume changes a by 0.29% and c by 0.43%.", "The r²SCAN gap changes by −17 meV when squeezed and by +16 meV when stretched, so dE/d ln V is 0.82 eV and dE/dP is −17.4 meV per GPa.", "The least direct gap changes by +11 meV when squeezed and by −16 meV when stretched, so its dE/d ln V is −0.67 eV and its dE/dP is 14.1 meV per GPa.", "A slope of under 1 eV in the volume is within the method's error, so even its sign is unsure."]}, "run_times": {"this_property": ["r²SCAN relaxation in a fixed cell, 5 runs (6 atoms, 405 k-points, 1 step): 5 to 10 s each on 4 vCPUs (AMD EPYC), summing to 40 s.", "r²SCAN single point with band energies, 3 runs (6 atoms, 81 k-points, bands at 40 k-points): 5 to 6 s each on 4 vCPUs (AMD EPYC), summing to 16 s.", "Together these used 3.7 vCPU-minutes."]}}